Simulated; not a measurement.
{"formula": "GaAlN2", "space_group": "Pmc2_1", "property": "point defect", "of": {"defect": "Mg on Ga's site"}, "method": {"name": "HSE06 supercell at one k-point, with the atoms held where r²SCAN left them after a search in PBEsol, and corrected for its size", "program": "VASP 6.6.1, with our DFT code for the band gap and the permittivities, and pydefect 0.10.1 for the correction", "known_error": "Only two deep acceptors' levels were checked, which were 0.06 and 0.13 eV deeper than measured; it binds localised holes less deeply than our study in r²SCAN, by up to 2 eV in the widest gaps."}, "notes": ["Charges from +1 to −1 were calculated, in a supercell of 64 atoms whose images lie 9.8 Å apart. There, at one mean-value k-point, away from Γ, VASP relaxed seven defect structures with PBEsol, and then, with r²SCAN, the best at each charge that the defect held. A relaxation stops, often at its first step in the second functional, once it is predicted to gain under 4 meV more in the first or 8 meV in the second, and that gain is counted. One that runs out of steps may have up to 50 meV left. The size correction (after Kumagai and Oba) uses a static permittivity of 8.6 to 9.7 by axis.", "Only the nearest neighbours are listed, so longer bonds may be left out.", "The remaining notes are on the crystal's structure and ground state.", "The gap in r²SCAN is typically 20 to 30% too narrow, by our tests."], "caution": "Some of these results are doubtful; see the notes after them.", "structure": {"cell": {"a": 3.145, "b": 5.438, "c": 5.093}, "sites": [["Ga", "2a", 0, 0.1683, 0], ["Al", "2b", 0.5, 0.3342, 0.4995], ["N", "2a", 0, 0.1734, 0.385], ["N", "2b", 0.5, 0.3404, 0.8712]], "relaxed_in": "r²SCAN", "starting_structure": "an ordered model of a disordered alloy, made by putting other elements into a structure from the Materials Project or the Crystallography Open Database and relaxing it with the learned potential PET-OMat"}, "values": {"host_band_gap_eV": 4.38, "stable_charges": [0, -1], "further_charges_may_be_stable": true, "transition_levels": [{"charges": "0/-1", "above_valence_band_eV": 0.53, "below_conduction_band_eV": 3.85}]}, "ground_state": {"method": "r²SCAN", "program": "our DFT code", "energy_above_hull_meV_per_atom": 3, "magnetic_order": "none"}, "notes_on_the_results": {"notes": ["VASP then ran HSE06 on two of the defect's structures and on the perfect cell, with the atoms held. Those are the states that were stable in r²SCAN or might become so, and the hybrid hasn't tested any other charge. The valence-band top is the perfect cell's highest level, moved by r²SCAN's step from its k-point to the true top, and the gap of 4.4 eV is HSE06's by our DFT code.", "As the Fermi level rises through the gap, the defect's charge goes from 0 to −1. (0/−1) lies 0.53 eV above the valence-band top and 3.85 eV below the conduction-band bottom. No positive state was found to be stable in the gap (but no starting structure put a second hole into the first one's distortion).", "Counting from the valence-band top, the study from r²SCAN's energies, in the same gap, has (0/−1) at 0.79 eV. That study's energy at a charge of 0 isn't plain r²SCAN's, whose self-interaction tends to spread a carrier. The trapped hole's energy is taken from its orbital, as calculated in the same structure without that carrier.", "At a charge of −1, it has 4 N at 2.03 to 2.05 Å, where Ga had 4 N at 1.95 Å. At a charge of 0, with one unpaired electron and 56% of the atoms' spin on one N, it has 4 N at 2.00 to 2.19 Å, where Ga had 4 N at 1.95 Å.", "With self-interaction taken out, the study in r²SCAN traps a hole 0.79 eV from the valence-band top, at a charge of 0. Methods can differ by half an eV or more on such a carrier, even on one structure.", "HSE06 often makes so wide a gap too narrow, by a few tenths of an eV or, in the widest, by over 2 eV, so levels may lie further from one edge or both than is given, and one just inside the true gap may be missed."]}, "run_times": {"this_property": ["Our DFT code, r²SCAN single point (8 atoms, 108 k-points): 5 s on 4 vCPUs (AMD EPYC).", "Our DFT code, HSE06 single point (8 atoms, 72 k-points): 9 s on 16 vCPUs (AMD EPYC).", "Our DFT code, r²SCAN single point with band energies (8 atoms, 250 k-points, bands at 4 k-points): 7 s on 4 vCPUs (AMD EPYC).", "Our DFT code, r²SCAN DFPT Γ-point phonons, permittivity and Born charges with their ground state (8 atoms, 108 k-points, further k-points of its own for the field's response): 10 s on 16 vCPUs (AMD EPYC).", "pydefect, finite-size charge corrections, 10 runs: 2 to 3 s each on 4 vCPUs (AMD EPYC), summing to 22 s.", "Its runs, timed or not, include those on the perfect crystal, and the semilocal search for the defect's structures."]}}